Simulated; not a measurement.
{"formula": "K2BaPuF8", "space_group": "I-4m2", "property": "magnetic ordering temperature, exchange couplings and magnons", "method": {"name": "r²SCAN+U (U = 1 eV on Pu) fit to collinear orders' energies, with a classical Monte Carlo", "program": "The DFT code and UppASD 6.0.2", "known_error": "Our tests had too few crystals with such spins to give its error."}, "notes": ["These values belong to the calculated collinear order, which may well not be the real one, and another order would have others.", "The couplings are from the energies of collinear orders, with the relaxed crystal held. 6 runs were made, in cells of up to 24 atoms. The k-meshes have 24 to 36 points. The order's distortion, which is averaged out of the structure, is left out of these runs too. It lowers the calculated order, so the model can understate that order's stability and its ordering temperature.", "The remaining notes are on the crystal's structure and ground state.", "With spin–orbit coupling a gap in r²SCAN+U is usually too narrow, so it needn't be nearer the real one than the gap without.", "r²SCAN+U can choose the wrong magnetic order, or give one to a crystal that really has none."], "caution": "The crystal's structure or ground state is in some doubt; see the notes after the results.", "structure": {"cell": {"a": 5.984, "c": 11.716}, "sites": [["K", "2a", 0, 0, 0], ["K", "2c", 0, 0.5, 0.25], ["Ba", "2b", 0, 0, 0.5], ["Pu", "2d", 0, 0.5, 0.75], ["F", "16j", 0.2175, 0.2784, 0.6371]], "relaxed_in": "r²SCAN+U (U = 1 eV on Pu)", "starting_structure": "a calculated one from the Alexandria database"}, "values": {"curie_temperature_K": null}, "ground_state": {"method": "r²SCAN+U", "program": "dft", "energy_above_hull_meV_per_atom": 1, "magnetic_order": "ferromagnetic", "kind_of_order_is_decided_in_this_method": false}, "notes_on_the_results": {"notes": ["Because of the f moments of Pu, none of the figures below is given as a value.", "They are fitted to E = −Σ J e·e over pairs of unit vectors, so a positive J favours parallel spins. There are 3 couplings, out to 8.5 Å, which take in those of longer bonds. They have as many terms as there are energies, so nothing tests the fit. The spins are Pu 4.0 μB, by the orders' net moments. Spin–orbit coupling is left out, and the functional describes the f moments of Pu badly, so what follows may be far from the truth.", "No coupling reaches 0.01 meV, so its spins are as good as free, and there are no values.", "The remaining notes are on the crystal's structure and ground state.", "The ground state's moments on plutonium are the spins alone, without the orbital moments that spin–orbit coupling brings. The real moments on plutonium, and their order, may be quite different, or they may vanish.", "The magnetic order is undecided, since the lowest states are too close to rank with confidence.", "An order of the f orbitals shifts atoms by up to 0.03 Å, which is averaged out in the structure that is given."]}, "run_times": {"this_property": ["r²SCAN+U single point, 6 runs (24 atoms, spin-polarised): from 2.5 min (24 k-points) to 6.1 min (36 k-points) on 4 vCPUs (Intel Xeon), summing to 25 min."]}}